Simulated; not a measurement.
{"what": "Modifying a surface, as before an etch: added F, on bare GaAs(110)", "coverage": "4 F atoms in the cell, which is 3.0 per nm², or 2/3 for each (1×1) cell of the unreconstructed face", "series": "The coverage changes, through 2, 4, 6, 8, 12, 16, 18, 24 and 30 in the cell.", "method": "Plane-wave PAW DFT in our DFT code, with a smooth cutoff centred on 570 eV, a Γ-centred 3×3 mesh, a dipole correction, and Gaussian smearing of 0.02 eV, extrapolated to zero. Slabs and gases were relaxed in r²SCAN+rVV10. RPBE, rev-vdW-DF2 and HSE06 are single points on the r²SCAN+rVV10 structures and lattice, and of those only rev-vdW-DF2 has dispersion. The cell keeps the untreated lattice, so a modified layer can be strained. Energies have no zero-point, thermal or spin–orbit terms, and none is a barrier. Each slab's energy had a search for lower electronic states, spin-polarised ones included (a lighter one in HSE06). Each gas is the lowest of a few shapes, in each functional's own lowest spin, which needn't be the measured ground state.", "starting_surface": "Ga₃₀As₃₀, over 135.3 Å². The slab was cut from the bulk crystal, with 5 atomic layers and a bare, relaxed back. The lowest 2 are held.", "search": "Basin hopping with short anneals, on the learned potentials PET-MAD-XS and PET-MAD-S (1.6), which have no spin, tried 4,521 structures, with the added atoms on the surface, in its bonds and beneath it. From the lowest, 200 more were tried on another learned potential. The lowest structures on like materials, at a neighbouring coverage (after a further search) and with other added elements were also tried here, first on a learned potential. The surface's own atoms could move, but none was added or lost. A structure didn't count if a molecule had come off, if two like added atoms had bonded, if one lay among the held atoms, or if it stood over 6 Å above the starting top. DFT calculated 20 of them and relaxed 7, with PET-MAD-S choosing the optimiser's steps. The lowest in this cell needn't be the real surface's form, nor one that it can reach.", "known_errors": "This kind's check against measurements passed for structures, and missed for energies and levels. In r²SCAN+rVV10, 25 bond lengths of adatoms on metals, Si and Ge were off by a mean 1.3% (0.03 Å), and the commonest site was right in all 30 layers, though for I on Ni(100) the lowest structure was a rebuilt one, and not the measured overlayer. It overbound H, O, Cl and I on metals by a mean 12% of the bond to the free atom (0.41 eV in 14 cases, against a mark of 8%), and by 28% in the four with a halogen. On those 14, rev-vdW-DF2 erred by 12% and RPBE by 5%. They take the lowest calculated coverage, which can be below the measured one. In r²SCAN+rVV10, eight changes of a work function, ionisation energy or electron affinity were off by a mean 38% (0.51 eV, against a mark of 25%), and 11 of 12 measured signs were right. The largest error was 87% (2.6 eV), for O on diamond, where the search found a rebuilt layer that the real surface needn't have. No binding energy was checked on a semiconductor. Against nine measured enthalpies of reactions among main-group gases, the bare electronic energies were off by a mean 2% (0.16 eV) in r²SCAN+rVV10, 8% in RPBE, 5% in rev-vdW-DF2 and 2% in HSE06. Against four of tungsten's fluorides, which also lack spin–orbit coupling, r²SCAN+rVV10 overbound by a mean 7% (0.9 eV). Removal energies haven't been checked against measurements, and aren't etch rates. They can jump by several eV between coverages, with how well the hole heals. Of about 1,600 whose remaining atoms another calculation also reached, a fifth were over 10% lower with the rest in its lowest known form. RPBE's removal energies can be far below the others'. In one test each on Si, TiN and HfO₂, relaxing the slabs in RPBE at its own volume raised them by 1, 5 and 19% (up to 0.65 eV), which closed under a fifth of that difference. A second search, twice as hard and from another seed, ended over 0.05 eV a cell above or below the first in 3 of 78 plain overlayers, and in 33 of 76 rebuilt layers. Those 33 differed by a median 3% of the mean reaction energy (0.04 eV), and four by over 10%. On the same structures and one k-point, VASP differed from our DFT code by a mean 0.7% in both 173 reaction energies (0.01 eV) and 100 removal energies (0.03 eV). Lower structures can still have been missed. A rebuilt layer's shift of levels depends on the structure that its search ended in, which all the methods share. In 76 such layers a second search moved it by a mean 22% (0.24 eV) in r²SCAN+rVV10, and by up to 2 eV, with a change of sign. It moved 78 plain overlayers' shifts by a mean 4%, and seven of those by 0.05 to 0.5 eV.", "lowest_structure_in_r²SCAN+rVV10": "Back bonds broken in the cell: 4. Added atoms that lie beneath a neighbour: 0. Atoms other than H, N, O, S and halogens that lie over 1.2 Å from the starting places that they best match: 1 As (up to 2.9 Å) and 1 Ga (up to 3.4 Å; 1 lifted by over 1.5 Å, and at most 1.6). New bonds among the surface's own atoms: 2 As–As and 1 As–Ga.", "reaction_energies_eV (negative is downhill)": [{"reaction": "1/2 F₂(g) → F(surface)", "mean_from_the_starting_surface": {"r²SCAN+rVV10": -3.64, "RPBE": -3.23, "rev-vdW-DF2": -3.44, "HSE06": -3.48}, "methods_on_its_sign": "they agree", "mean_from_2_to_4_in_the_cell": {"r²SCAN+rVV10": -4.03, "RPBE": -3.6, "rev-vdW-DF2": -3.77, "HSE06": -3.89}}, {"reaction": "F(g) → F(surface)", "mean_from_the_starting_surface": {"r²SCAN+rVV10": -4.5, "RPBE": -4.2, "rev-vdW-DF2": -4.62, "HSE06": -4.26}, "methods_on_its_sign": "they agree"}, {"reaction": "HF(g) → F(surface) + 1/2 H₂(g)", "mean_from_the_starting_surface": {"r²SCAN+rVV10": -0.83, "RPBE": -0.53, "rev-vdW-DF2": -0.73, "HSE06": -0.58}, "methods_on_its_sign": "they agree"}], "taking_off_an_atom": {"about": "The energy to take one atom of the surface into the gas, alone or with ligands from within 5 Å. PET-MAD-S ranked up to 12 unlike atoms that have enough within that reach, mostly with only their own and the nearest others, and DFT relaxed what the easiest of those left behind. That had no further search, so each value is an upper bound on its reaction's energy in this cell. A lone atom was taken from a modified site. Bonds and moves are net changes, since a like atom can drop into the hole. Only these products were tried.", "from_this_surface": [{"leaves_as": "GaF(g)", "its_unpaired_electrons_in_r²SCAN+rVV10": 0, "energy_eV": {"r²SCAN+rVV10": 2.7, "RPBE": 1.42, "rev-vdW-DF2": 1.92, "HSE06": 2.27}, "methods_on_the_sign": "they agree", "bonds_cut": {"As–Ga": 2, "Ga–F": 1}, "net_bonds_gained_by_the_rest": {"As–As": 1}, "its_ligands": "It had 1 of its 1 ligand already.", "atoms_tried": 11, "largest_move_of_the_rest_Å": 1.31}, {"leaves_as": "GaF₃(g)", "its_unpaired_electrons_in_r²SCAN+rVV10": 0, "energy_eV": {"r²SCAN+rVV10": 4.97, "RPBE": 3.58, "rev-vdW-DF2": 4.28, "HSE06": 4.47}, "methods_on_the_sign": "they agree", "bonds_cut": {"As–Ga": 2, "Ga–F": 2}, "its_ligands": "It had 2 of its 3 ligands, and took 1 from other atoms.", "atoms_tried": 1, "largest_move_of_the_rest_Å": 0.62, "with_the_rest_in_its_lowest_known_form": {"about": "Another calculation reached a lower structure of the remaining atoms, by taking GaF off the surface with added F (2 in the cell). Getting there from this one may take several hops, which weren't calculated.", "energy_eV": {"r²SCAN+rVV10": 3.64, "RPBE": 2.2, "rev-vdW-DF2": 3.04, "HSE06": 3.02}}}, {"leaves_as": "AsF₃(g)", "its_unpaired_electrons_in_r²SCAN+rVV10": 0, "energy_eV": {"r²SCAN+rVV10": 4.79, "RPBE": 3.03, "rev-vdW-DF2": 3.69, "HSE06": 4.15}, "methods_on_the_sign": "they agree", "bonds_cut": {"As–As": 2, "As–Ga": 1, "Ga–F": 4}, "net_bonds_gained_by_the_rest": {"Ga–Ga": 1, "As–As": 1}, "its_ligands": "It had none of its 3 ligands, and took 3 from other atoms.", "atoms_tried": 3, "largest_move_of_the_rest_Å": 1.16}], "from_the_starting_surface": [{"leaves_as": "Ga(g)", "its_unpaired_electrons_in_r²SCAN+rVV10": 1, "energy_eV": {"r²SCAN+rVV10": 5.01, "RPBE": 3.89, "rev-vdW-DF2": 4.36, "HSE06": 4.7}, "methods_on_the_sign": "they agree", "bonds_cut": {"As–Ga": 3}, "net_bonds_gained_by_the_rest": {"As–As": 1}, "atoms_tried": 2, "largest_move_of_the_rest_Å": 1.27}]}, "the_modified_layer": {"about": "All in r²SCAN+rVV10, as means over each group. For the surface's own atoms, two numbers are the values before and after the modification. Bonds are judged by distance. A back bond joins two of the starting surface's atoms, other than H and terminal groups, and counts as broken once it's 25% longer or another atom has gone into it. ICOHP (more negative for a stronger covalent bond, and not a bond energy) and the bond order ICOBI come from our DFT code's own, still provisional projection, and compare only between bonds of the same elements. Bader's charges are left out where their basins are in doubt. Löwdin's depend on the projection, and show only trends.", "added_atoms": [{"atoms": "2 F, bonded to 1 Ga", "height_over_those_Å": 1.53, "Bader_charge_e": -0.73, "Löwdin_charge_e": -0.5, "F–Ga": {"length_Å": 1.754, "ICOHP_eV": -6.82, "ICOBI": 0.69}}, {"atoms": "2 F, bonded to 2 Ga", "height_over_those_Å": 0.5, "Bader_charge_e": -0.78, "Löwdin_charge_e": -0.45, "F–Ga": {"length_Å": 1.96, "range_Å": [1.92, 2.02], "ICOHP_eV": -4.1, "ICOBI": 0.39}}], "lowest_and_highest_added_atom_over_the_starting_top_Å": [-0.99, 2.69], "mean_distance_to_the_nearest_like_added_atom_Å": {"F": 2.82}, "the_surface's_atoms": [{"atoms": "2 Ga, bonded to 1 F of the added atoms", "rise_Å": 0.04, "Bader_charge_e": [0.7, 1.0], "change_of_Löwdin_charge_e": 0.24, "back_bonds_an_atom": {"before": 3.5, "kept": 3.0, "broken": 0.5}, "kept_back_bonds": {"to": "As", "length_Å": [2.438, 2.439], "ICOHP_eV": [-5.17, -5.16], "ICOBI": [0.862, 0.838]}}, {"atoms": "1 Ga, bonded to 2 F of the added atoms", "rise_Å": 0.25, "Bader_charge_e": [0.68, 1.32], "change_of_Löwdin_charge_e": 0.5, "back_bonds_an_atom": {"before": 3.0, "kept": 2.0, "broken": 1.0}, "kept_back_bonds": {"to": "As", "length_Å": [2.415, 2.428], "ICOHP_eV": [-5.4, -5.26], "ICOBI": [0.914, 0.833]}}, {"atoms": "1 lifted Ga, bonded to 2 F of the added atoms", "rise_Å": 1.64, "Bader_charge_e": [0.68, 1.36], "change_of_Löwdin_charge_e": 0.55, "back_bonds_an_atom": {"before": 3.0, "kept": 1.0, "broken": 2.0, "new": {"As": 1.0}}, "kept_back_bonds": {"to": "As", "length_Å": [2.417, 2.476], "ICOHP_eV": [-5.55, -5.05], "ICOBI": [0.987, 0.865]}}], "broken_back_bonds_in_the_cell": 4}, "levels_eV": {"about": "The edges are the highest filled and lowest empty levels on the mesh, from the vacuum over the top face. The whole slab's are often states of its untreated back, so the upper half's take only levels with a third or more of their weight above about the starting slab's middle, and can jump by 1 eV or more as a level crosses that share. They are a thin slab's, which may be surface states, and aren't the bulk's ionisation energy or electron affinity.", "edges": {"r²SCAN+rVV10": {"before": {"whole_slab": [-5.17, -4.08], "upper_half": [-5.17, -4.08]}, "after": {"whole_slab": [-6.11, -4.9], "upper_half": [-6.11, -4.74]}}, "HSE06": {"before": {"whole_slab": [-5.33, -3.91], "upper_half": [-5.33, -3.91]}, "after": {"whole_slab": [-6.32, -4.76], "upper_half": [-6.32, -4.53]}}}, "rise_of_the_vacuum_level_over_the_held_atoms'_potential": {"r²SCAN+rVV10": 0.92, "RPBE": 0.9, "rev-vdW-DF2": 0.91, "HSE06": 0.96}}, "other_structures": {"others_that_r²SCAN+rVV10_relaxed_to_within_0.01_to_0.2_eV_a_cell": 0}, "structure": {"about": "Relaxed in r²SCAN+rVV10, in Cartesian Å, and without its 36 deepest atoms.", "cell": [[11.98, 0.0, 0.0], [0.0, 11.295, 0.0], [0.0, 0.0, 28.0]], "added": ["F 1.64 3.44 13.15", "F 8.87 5.24 11.38", "F 3.58 4.41 11.35", "F 9.39 7.23 9.47"], "others": ["Ga 1.78 3.72 11.43", "As 5.99 7.24 10.54", "As 9.97 1.67 10.51", "As 6.02 1.68 10.49", "As 2.01 7.11 10.43", "As 0.25 5.39 10.42", "As 1.99 1.51 10.23", "Ga 4.04 5.83 10.06", "Ga 7.95 5.93 10.04", "Ga 7.99 0.46 9.81", "Ga 11.84 0.39 9.79", "Ga 4.13 0.40 9.78", "Ga 5.93 8.37 8.39", "Ga 1.95 8.34 8.34", "Ga 10.03 2.85 8.32", "As 11.93 9.79 8.29", "Ga 6.03 2.84 8.28", "As 3.94 9.83 8.26", "As 7.87 9.91 8.25", "As 8.03 4.27 8.24", "As 0.10 4.23 8.23", "As 4.04 4.25 8.19", "Ga 9.83 8.51 8.12", "Ga 2.07 2.80 8.11"]}, "run_times": ["r²SCAN+rVV10 relaxation of the starting surface in our DFT code, with other functionals' single points (60 atoms): 781 s on 16 vCPUs (AMD EPYC).", "r²SCAN+rVV10 relaxations of a gas in our DFT code, with other functionals' single points, 8 runs (1 to 4 atoms): 29 to 1,851 s each on 8 vCPUs (AMD EPYC, Intel Xeon).", "relaxations with the treatment undone, on the learned potential PET-MAD-S (1.6): 21 s on 16 vCPUs (AMD EPYC 9755).", "r²SCAN+rVV10 relaxations of the surfaces that products leave behind, in our DFT code, with other functionals' single points (59 atoms): 2,454 s on 16 vCPUs (AMD EPYC).", "HSE06 single points in our DFT code, from r²SCAN+rVV10's states (60 atoms): 89 s on one H200.", "basin hopping on the learned potentials PET-MAD-XS and PET-MAD-S (1.6), 5 runs (64 atoms): 381 to 875 s each on 16 vCPUs (AMD EPYC, Intel Xeon).", "random changes to structures, with no calculation: 5 s on 4 vCPUs (AMD EPYC).", "relaxations with a learned potential, and not DFT, 5 runs (64 atoms): 1 to 23 s each on one shared H100.", "r²SCAN+rVV10 relaxations of a coverage's candidates in our DFT code, with other functionals' single points (64 atoms): 6,103 s on 16 vCPUs (AMD EPYC 9755).", "r²SCAN+rVV10 relaxations of the surfaces that products leave behind, in our DFT code, with other functionals' single points (60 atoms): 6,251 s on 32 vCPUs (Intel Xeon).", "HSE06 single points in our DFT code, from r²SCAN+rVV10's states (64 atoms): 170 s on one H100.", "a look for atoms to remove, on the learned potential PET-MAD-S (1.6): 42 s on 32 vCPUs (AMD EPYC 9755)."]}